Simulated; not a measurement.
{"formula": "V3Rh2Pt", "space_group": "Imma", "property": "electric field gradients and quadrupole couplings", "method": {"name": "r²SCAN", "program": "dft", "known_error": "These runs use the DFT code's usual PAW data, as the ground state did."}, "notes": ["The gradients are for atoms at rest. Vzz is the tensor's principal value of largest size. A coupling is the size of eQVzz/h, for the isotope's tabulated quadrupole moment Q (Stone, IAEA, INDC(NDS)-0833, 2021). A site's number counts its element's sites in the structure's order.", "Spin–orbit coupling is left out, which can move the gradients at and beside Pt. In our tests it moved some heavy elements' by next to nothing, and Bi's in Bi₂Se₃ by over half.", "We haven't compared a gradient at Pt with measurement, so the known error doesn't cover it.", "The remaining notes are on the crystal's structure and ground state.", "r²SCAN can give a metal moments that are too large, or that the real one lacks, and can choose the wrong order."], "caution": "Some of these results are doubtful; see the notes after them.", "structure": {"cell": {"a": 3.853, "b": 7.414, "c": 11.525}, "sites": [["V", "4a", 0, 0, 0], ["V", "8h", 0, 0.0078, 0.335], ["Rh", "4e", 0, 0.25, 0.1657], ["Rh", "4e", 0, 0.25, 0.5013], ["Pt", "4e", 0, 0.25, 0.8333]], "relaxed_in": "r²SCAN", "starting_structure": "a calculated one from the Alexandria database"}, "values": {"sites": {"V1": {"Vzz_1e21_V_per_m2": 0.96, "asymmetry": 0.07, "isotope": "51V", "quadrupole_coupling_size_MHz": 1.21, "highest_NQR_line_MHz": 0.258}, "V2": {"Vzz_1e21_V_per_m2": 1.19, "asymmetry": 0.16, "isotope": "51V", "quadrupole_coupling_size_MHz": 1.5, "highest_NQR_line_MHz": 0.32}, "Rh1": {"Vzz_1e21_V_per_m2": 4.77, "asymmetry": 0.13}, "Rh2": {"Vzz_1e21_V_per_m2": 3.02, "asymmetry": 0.03}, "Pt": {"Vzz_1e21_V_per_m2": 2.65, "asymmetry": 0.58, "Vzz_axis": "along b"}}}, "ground_state": {"method": "r²SCAN", "program": "dft", "energy_above_hull_meV_per_atom": 26, "magnetic_order": "ferrimagnetic", "kind_of_order_is_decided_in_this_method": false}, "notes_on_the_results": {"notes": ["At Pt, a coarser mesh of k-points changes the gradient by 14%.", "By Löwdin's projections in the DFT code, Pt's d orbitals hold 8.87 electrons, and dxy + dx²−y² − (dxz + dyz)/2 − dz² is −0.01, with z along the axis of Vzz. These counts move charge from anions to cations, so they compare only between sites with like neighbours, and to about 0.03 electron. A positive imbalance makes Vzz more positive, but uneven p orbitals, which aren't counted, often outweigh it.", "The gradient at Pt is what is left of large parts that cancel.", "At V1, V2, Rh1 and Rh2, a coarser mesh of k-points may change the gradient by up to a quarter, or by 0.04 × 10²¹ V/m² where it is small.", "The gradients are those of the magnetic state, whose order, uneven filling of the orbitals or slight distortion can give a site a gradient or an asymmetry that the structure's symmetry forbids. Where it makes a site's atoms differ, the largest is given. Vzz runs from +2.05 to +2.65 at Pt, from +0.90 to +1.19 at V2, from +4.14 to +4.77 at Rh1 and from +2.82 to +3.02 at Rh2. An NQR line leaves out the hyperfine field of that order, which would split it.", "The remaining notes are on the crystal's structure and ground state.", "The magnetic order is undecided, since the lowest states are too close to rank with confidence."]}, "run_times": {"this_property": ["r²SCAN single point with electric field gradients (12 atoms, 1,152 k-points, spin-polarised): 3.8 min on 16 vCPUs (Intel Xeon).", "r²SCAN single point with electric field gradients on a coarser k-mesh as a check (12 atoms, 540 k-points, spin-polarised): 4.3 min on 4 vCPUs (Intel Xeon).", "r²SCAN single point (12 atoms, 640 k-points, spin-polarised): 2.0 min on 16 vCPUs (AMD EPYC).", "Together these used 1.8 vCPU-hours."]}}